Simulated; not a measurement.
{"formula": "AgAsS2", "space_group": "P2_1/c", "property": "effective masses", "method": {"name": "r²SCAN+rVV10 without spin–orbit coupling or phonons, as the bare bands' conductivity masses, averaged over each edge's carriers at 300 K", "program": "The DFT code and BoltzTraP2 26.3.1"}, "notes": ["A carrier's mass is the harmonic mean over directions.", "The distance to the next band is the least at one k-point, among the states within 0.1 eV of the edge.", "Coordinates of k are in the reciprocal axes of the conventional cell.", "The remaining notes are on the crystal's structure and ground state.", "r²SCAN+rVV10 puts Cu's and Ag's filled d levels too high, so such a compound's gap is typically 0.6 to 1.1 eV too narrow, and can close."], "caution": "Some of these results are doubtful; see the notes after them.", "values": {"electron_mass_mₑ": 0.33, "electron_masses_by_direction_mₑ": {"at 16° from c": 0.2, "along b": 0.47, "at 16° from the normal to the bc plane": 0.57}, "electron_mass_within_layers_mₑ": 0.31, "electron_density_of_states_mass_mₑ": 0.36, "effective_density_of_conduction_states_at_300_K_per_cm3": 5.3e+18, "conduction_bottom_at": "zone-boundary point k = (0.5, 0, 0)", "distance_to_the_next_conduction_band_eV": 0.88, "hole_mass_mₑ": 0.85, "hole_masses_by_direction_mₑ": {"along b": 0.44, "along c": 0.99, "normal to the bc plane": 4.2}, "hole_mass_within_layers_mₑ": 0.69, "hole_density_of_states_mass_mₑ": 1.2, "effective_density_of_valence_states_at_300_K_per_cm3": 3.2e+19, "valence_top_at": "Γ", "distance_to_the_next_valence_band_eV": 0.45}, "structure": {"cell": {"a": 5.824, "b": 5.658, "c": 11.373, "beta": 84.67}, "sites": [["Ag", "2a", 0, 0, 0], ["Ag", "2c", 0, 0, 0.5], ["As", "4e", 0.4372, 0.2297, 0.154], ["S", "4e", 0.0521, 0.2438, 0.1647], ["S", "4e", 0.4785, 0.134, 0.3453]], "relaxed_in": "r²SCAN+rVV10", "starting_structure": "a calculated one from the Alexandria database"}, "ground_state": {"method": "r²SCAN+rVV10", "program": "dft", "energy_above_hull_meV_per_atom": 82, "magnetic_order": "none"}, "notes_on_the_results": {"notes": ["The gap of these bands, 0.62 eV, is well under HSE06's with spin–orbit coupling, 1.22, so a light band's mass is probably too light.", "The remaining notes are on the crystal's structure and ground state.", "The crystal lies 82 meV per atom above another structure of this formula, a measured one (COD 9008166) in space group R-3."], "on_the_method": {"known_error": "These bands' gap is far from HSE06's, which our tests don't cover, and a light band's mass can then be off by a factor of two or more."}}, "run_times": {"this_property": ["r²SCAN+rVV10 single point with band energies, 6 runs (16 atoms, 64 k-points): from 14 s (bands at 48 k-points) to 60 s (bands at 320 k-points) on 16 vCPUs (Intel Xeon), summing to 3.4 min.", "BoltzTraP2, band interpolation and Boltzmann transport (16 atoms, 3 bands, 740 irreducible k-points): 18 s on 4 vCPUs (AMD EPYC).", "Together these used 56 vCPU-minutes."]}}